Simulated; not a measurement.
{"formula": "La5GaAl2", "space_group": "I4/mcm", "property": "a calculation that gave no result", "of": {"calculation": "magnetocrystalline anisotropy", "settings": {"functional": "r2SCAN", "self-consistent": false}}, "method": {"name": "magnetocrystalline anisotropy, for the crystal as relaxed in r²SCAN", "program": "dft"}, "caution": "The crystal's structure or ground state is in some doubt; see the notes after the results.", "structure": {"cell": {"a": 8.678, "c": 12.796}, "sites": [["La", "4c", 0, 0, 0], ["La", "16l", 0.1726, 0.6726, 0.1543], ["Ga", "4a", 0, 0, 0.25], ["Al", "8h", 0.3816, 0.8816, 0]], "relaxed_in": "r²SCAN", "starting_structure": "a calculated one from the Alexandria database"}, "ground_state": {"method": "r²SCAN", "program": "dft", "energy_above_hull_meV_per_atom": 33, "magnetic_order": "ferromagnetic"}, "notes_on_the_results": {"notes": ["The anisotropy is not settled, since the spins' response to spin–orbit coupling could not be solved.", "The remaining notes are on the crystal's structure and ground state.", "The crystal's relaxation moved far from the starting structure.", "DFT often gives a metal weak moments that the real one lacks, so this one's may not be real."]}, "run_times": {"this_calculation": ["r²SCAN single point with force-theorem magnetic anisotropy, stopped by an error, 2 runs (16 atoms, 75 k-points, spin-polarised): 64 s to 3.2 min each on 16 vCPUs (Intel Xeon)."]}}